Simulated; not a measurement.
{"material": "AgMg(110) on Zr-ended CaZrO₃(010) (orthorhombic perovskite structure)", "family": "metal films on oxides and halides", "design": {"metal": "AgMg(110)", "substrate": "CaZrO3(010):Zr"}, "interface": "AgMg(110) on Zr-ended CaZrO₃(010) (orthorhombic perovskite structure)", "metal_structure": "caesium chloride", "model": "A clean film on a clean face, at 0 K. It is strained to a common cell with at least six of its atoms to a layer, and never to a smaller one or a multiple of that, even where the two lattices match, so it usually meets the face at many different sites. The work of adhesion is the work to part them, or twice the metal's surface energy if that is less. The contact angle follows from it by the Young–Dupré equation.", "method": "r²SCAN+rVV10 with PAW at 450 eV, in the DFT code. The learned potential PET-MAD searched for the face's reconstruction and the film's placing, and DFT relaxed the lowest that it found, with the ceramic's lower half held and the film's outer layers rigid. There is no dipole correction. Each material's crystal and surface energy, and an insulator's band edges, were calculated once beforehand, and aren't among this design's timed runs.", "check_against_measurements": {"summary": "The work of adhesion was compared with published wetting, mostly read at second hand (Harding 1970, Ogino 1973, Li 1992, Gladkikh 2015, and others). Nearly all is of liquid drops, whose works were divided by 0.78, the median ratio of the liquids' measured tensions to the calculated surface energies. On 46 pairs, changes were 0.73 J/m² off, against 0.84 for predicting none, but changes of substrate alone were no better than predicting none, and Fe, Co and Ni on silica came out about 1 J/m² too low. So the least change is supported only for a change of metal. A single contact angle, fitted to all pairs, does better, at 0.60. Pairs that reacted in the laboratory were left out, though some are allowed here, such as Ti on MgO. The angle was not scored, and the height and the barrier are unchecked. Three pairs that were found later, on Y₂O₃ and BaTiO₃, were missed by 0.4 to 0.6 J/m², and leave those figures nearly as they are. Only 16 of the listed crystals were compared, so the rest are unchecked, as are films of Sb, Bi and compounds.", "properties": {"work of adhesion": {"bar": "missed, with an error in a change of 0.73 J/m² where at most 0.45 was allowed, and 73% of signs right where 80% were needed", "least_change_taken_as_resolved": "0.8 J/m²"}}, "failed": {"a work of adhesion's change between two substrates": "an error in a change of 0.68 J/m², against a bar of 0.45 and 0.60 for predicting no change"}}, "warnings": ["This face's ending names its highest atoms, or an ionic crystal's highest cation, which needn't make up its whole outer plane.", "The film is perfectly ordered, and none of its elements is let gather at a face. Its contact angle is only formal."], "work_of_adhesion_J_per_m2": 1.09, "work_to_part_J_per_m2": 1.09, "work_to_part_before_sides_relax_J_per_m2": 1.48, "work_to_part_by_PET_MAD_J_per_m2": 0.86, "given_back_as_sides_relax_J_per_m2": {"film": 0.13, "ceramic": 0.26}, "contact_angle_degrees": 90, "metal_surface_energy_J_per_m2": 1.09, "ceramic_surface_energy_mean_of_both_faces_J_per_m2": 1.48, "first_layer_above_highest_ceramic_atom_angstrom": 2.15, "first_layer_to_nearest_ceramic_atom": {"Ag–Ca": {"least_angstrom": 5.01, "mean_angstrom": 5.15, "film_atoms": 6, "film_atoms_near_the_least": 5, "near_means_within_angstrom": 0.35}, "Ag–O": {"least_angstrom": 2.7, "mean_angstrom": 3.12, "film_atoms": 6, "film_atoms_near_the_least": 3, "near_means_within_angstrom": 0.35}, "Ag–Zr": {"least_angstrom": 3.16, "mean_angstrom": 3.26, "film_atoms": 6, "film_atoms_near_the_least": 6, "near_means_within_angstrom": 0.35}, "Mg–Ca": {"least_angstrom": 4.1, "mean_angstrom": 4.79, "film_atoms": 6, "film_atoms_near_the_least": 1, "near_means_within_angstrom": 0.35}, "Mg–O": {"least_angstrom": 2.0, "mean_angstrom": 2.75, "film_atoms": 6, "film_atoms_near_the_least": 3, "near_means_within_angstrom": 0.35}, "Mg–Zr": {"least_angstrom": 2.96, "mean_angstrom": 3.27, "film_atoms": 6, "film_atoms_near_the_least": 3, "near_means_within_angstrom": 0.35}}, "in_the_top_angstrom_of_a_cell_of_the_bare_face": "4 O and 2 Zr", "area_angstrom2": 96.1, "film_principal_strains": [0.0365, 0.0107], "angle_as_laid_between_film_shortest_in_plane_bond_and_face_shortest_repeat_degrees": 19.0, "k_mesh": [5, 2, 1], "electron_barrier_with_HSE06_edges_eV": 1.63, "ceramic_HSE06_gap_on_its_mesh_eV": 5.66, "barrier_range_over_the_middle_atoms_eV": 0.16, "barrier_definition": "The bulk's HSE06 conduction edge, lined up on the electrostatic potential at the slab's middle atoms, less the slab's r²SCAN+rVV10 Fermi level. The range is the span of those atoms' line-ups. That span is between single sites of a thin, relaxed slab, and isn't the mean's error. In 173 test designs the innermost atoms alone moved the mean by at most about 0.25 eV.", "bulk_HSE06_and_r2SCAN_edges_seconds_on_16_CPUs": 69, "crystals": ["CaZrO₃ is indexed in Pnma, with a = 5.755 Å, b = 7.991 Å, c = 5.565 Å, as DFT relaxed it. It started from the Crystallography Open Database's entry 1532747, which PET-MAD relaxed first.", "AgMg is indexed in Pm-3m, with a = 3.288 Å, as DFT relaxed it. It started from the Crystallography Open Database's entry 1509456, which PET-MAD relaxed first."], "structure_relaxed_by_PET_MAD": {"cell_angstrom": [[0.0, 5.755, 0.0], [-16.694, 0.0, 0.0], [0.0, 0.0, 34.643]], "elements": ["Ca", "Ca", "Ca", "Ca", "Ca", "Ca", "O", "O", "O", "O", "O", "O", "O", "O", "O", "O", "O", "O", "Zr", "Zr", "Zr", "Zr", "Zr", "Zr", "O", "O", "O", "O", "O", "O", "Ca", "Ca", "Ca", "Ca", "Ca", "Ca", "O", "O", "O", "O", "O", "O", "O", "O", "O", "O", "O", "O", "Zr", "Zr", "Zr", "Zr", "Zr", "Zr", "O", "O", "O", "O", "O", "O", "Ca", "Ca", "Ca", "Ca", "Ca", "Ca", "O", "O", "O", "O", "O", "O", "O", "O", "O", "O", "O", "O", "Zr", "Zr", "Zr", "Zr", "Zr", "Zr", "O", "O", "O", "O", "O", "O", "Ca", "Ca", "Ca", "Ca", "Ca", "Ca", "O", "O", "O", "O", "O", "O", "O", "O", "O", "O", "O", "O", "Zr", "Zr", "Zr", "Zr", "Zr", "Zr", "O", "O", "O", "O", "O", "O", "Mg", "Mg", "Mg", "Mg", "Mg", "Mg", "Ag", "Ag", "Ag", "Ag", "Ag", "Ag", "Mg", "Mg", "Mg", "Mg", "Mg", "Mg", "Ag", "Ag", "Ag", "Ag", "Ag", "Ag", "Mg", "Mg", "Mg", "Mg", "Mg", "Mg", "Ag", "Ag", "Ag", "Ag", "Ag", "Ag", "Mg", "Mg", "Mg", "Mg", "Mg", "Mg", "Ag", "Ag", "Ag", "Ag", "Ag", "Ag"], "positions_angstrom": [[-8.213, 0.357, 5.663], [-2.648, 0.357, 5.663], [-13.778, 0.357, 5.663], [-11.264, 3.235, 5.663], [-5.7, 3.235, 5.663], [-0.135, 3.235, 5.663], [-7.806, 2.582, 5.5], [-2.242, 2.582, 5.5], [-13.371, 2.582, 5.5], [-6.106, 5.46, 5.5], [-0.542, 5.46, 5.5], [-11.671, 5.46, 5.5], [-9.388, 4.65, 7.01], [-3.823, 4.65, 7.01], [-14.953, 4.65, 7.01], [-10.09, 1.773, 7.01], [-4.525, 1.773, 7.01], [-15.654, 1.773, 7.01], [-8.366, 2.894, 7.43], [-2.801, 2.894, 7.43], [-13.931, 2.894, 7.43], [-11.111, 0.017, 7.43], [-5.546, 0.017, 7.43], [-16.676, 0.017, 7.43], [-7.308, 1.076, 7.862], [-1.744, 1.076, 7.862], [-12.873, 1.076, 7.862], [-6.604, 3.954, 7.862], [-1.04, 3.954, 7.862], [-12.169, 3.954, 7.862], [-8.279, 5.451, 9.476], [-2.714, 5.451, 9.476], [-13.844, 5.451, 9.476], [-5.633, 2.574, 9.476], [-0.068, 2.574, 9.476], [-11.198, 2.574, 9.476], [-8.947, 3.121, 9.471], [-3.382, 3.121, 9.471], [-14.512, 3.121, 9.471], [-10.53, 0.243, 9.471], [-4.966, 0.243, 9.471], [-16.095, 0.243, 9.471], [-6.661, 4.028, 11.0], [-1.097, 4.028, 11.0], [-12.226, 4.028, 11.0], [-7.251, 1.15, 11.0], [-1.686, 1.15, 11.0], [-12.815, 1.15, 11.0], [-11.126, 5.753, 11.458], [-5.561, 5.753, 11.458], [-16.691, 5.753, 11.458], [-8.351, 2.876, 11.458], [-2.786, 2.876, 11.458], [-13.915, 2.876, 11.458], [-10.034, 1.729, 11.929], [-4.469, 1.729, 11.929], [-15.599, 1.729, 11.929], [-9.443, 4.607, 11.929], [-3.878, 4.607, 11.929], [-15.007, 4.607, 11.929], [-8.431, 0.29, 13.453], [-2.834, 0.284, 13.457], [-14.004, 0.299, 13.47], [-11.085, 3.171, 13.448], [-5.478, 3.167, 13.446], [-16.599, 3.174, 13.474], [-7.728, 2.628, 13.472], [-2.179, 2.634, 13.502], [-13.328, 2.629, 13.499], [-6.167, 5.507, 13.48], [-0.594, 5.504, 13.503], [-11.744, 5.512, 13.487], [-9.442, 4.616, 15.051], [-3.879, 4.597, 15.019], [-15.022, 4.593, 15.029], [-10.034, 1.722, 14.978], [-4.48, 1.746, 15.053], [-15.595, 1.721, 15.068], [-8.361, 2.872, 15.426], [-2.755, 2.884, 15.472], [-13.909, 2.892, 15.498], [-11.158, 0.013, 15.463], [-5.565, -0.002, 15.433], [0.005, 0.002, 15.508], [-7.224, 1.167, 15.92], [-1.684, 1.166, 15.964], [-12.818, 1.157, 15.978], [-6.696, 4.064, 15.934], [-1.126, 4.039, 16.0], [-12.212, 4.031, 15.937], [-8.281, 5.453, 17.459], [-2.614, 5.5, 17.521], [-13.827, 5.504, 17.608], [-5.702, 2.586, 17.372], [-0.055, 2.615, 17.636], [-11.249, 2.609, 17.517], [-8.943, 3.012, 17.462], [-3.46, 3.117, 17.55], [-14.463, 3.142, 17.54], [-10.51, 0.294, 17.486], [-4.891, 0.235, 17.49], [-16.143, 0.132, 17.545], [-6.688, 4.097, 18.935], [-1.258, 4.162, 19.0], [-12.31, 4.192, 18.964], [-7.096, 1.265, 18.848], [-1.593, 1.312, 19.033], [-12.632, 1.294, 18.991], [-11.014, 5.686, 19.434], [-5.569, 5.73, 19.349], [-16.686, 5.73, 19.566], [-8.351, 2.836, 19.394], [-2.874, 2.889, 19.455], [-13.894, 2.803, 19.51], [-9.914, 1.719, 20.036], [-4.305, 1.528, 20.106], [-15.548, 1.686, 19.699], [-9.342, 4.625, 19.597], [-3.946, 4.611, 20.059], [-15.074, 4.53, 20.029], [-1.129, 2.259, 22.346], [-15.108, 4.345, 22.041], [-3.525, 0.239, 21.504], [-9.782, 1.872, 22.032], [-6.9, 4.071, 22.299], [-12.451, 0.309, 22.445], [-3.945, 3.145, 22.462], [-1.062, 5.152, 22.435], [-6.823, 1.214, 22.267], [-12.495, 3.184, 22.345], [-9.797, 4.76, 22.302], [-15.076, 1.481, 22.354], [-2.579, 4.098, 24.591], [0.156, 0.43, 24.605], [-5.512, 2.282, 24.566], [-11.051, 4.153, 24.607], [-8.201, 0.188, 24.49], [-13.755, 2.23, 24.618], [-2.787, 1.156, 24.344], [0.253, 3.322, 24.475], [-5.222, 5.227, 24.162], [-10.938, 1.309, 24.553], [-8.38, 3.031, 24.397], [-13.868, 5.088, 24.56], [-1.264, 2.23, 26.818], [-15.176, 4.149, 26.818], [-4.046, 0.312, 26.818], [-9.611, 2.23, 26.818], [-6.828, 4.149, 26.818], [-12.393, 0.312, 26.818], [-4.046, 3.19, 26.818], [-1.264, 5.108, 26.818], [-6.828, 1.271, 26.818], [-12.393, 3.19, 26.818], [-9.611, 5.108, 26.818], [-15.176, 1.271, 26.818], [-2.655, 4.149, 29.142], [0.127, 0.312, 29.142], [-5.437, 2.23, 29.142], [-11.002, 4.149, 29.142], [-8.22, 0.312, 29.142], [-13.784, 2.23, 29.142], [-2.655, 1.271, 29.142], [0.127, 3.19, 29.142], [-5.437, 5.108, 29.142], [-11.002, 1.271, 29.142], [-8.22, 3.19, 29.142], [-13.784, 5.108, 29.142]]}, "structure_relaxed_by_DFT": {"cell_angstrom": [[0.0, 5.755, 0.0], [-16.694, 0.0, 0.0], [0.0, 0.0, 34.643]], "elements": ["Ca", "Ca", "Ca", "Ca", "Ca", "Ca", "O", "O", "O", "O", "O", "O", "O", "O", "O", "O", "O", "O", "Zr", "Zr", "Zr", "Zr", "Zr", "Zr", "O", "O", "O", "O", "O", "O", "Ca", "Ca", "Ca", "Ca", "Ca", "Ca", "O", "O", "O", "O", "O", "O", "O", "O", "O", "O", "O", "O", "Zr", "Zr", "Zr", "Zr", "Zr", "Zr", "O", "O", "O", "O", "O", "O", "Ca", "Ca", "Ca", "Ca", "Ca", "Ca", "O", "O", "O", "O", "O", "O", "O", "O", "O", "O", "O", "O", "Zr", "Zr", "Zr", "Zr", "Zr", "Zr", "O", "O", "O", "O", "O", "O", "Ca", "Ca", "Ca", "Ca", "Ca", "Ca", "O", "O", "O", "O", "O", "O", "O", "O", "O", "O", "O", "O", "Zr", "Zr", "Zr", "Zr", "Zr", "Zr", "O", "O", "O", "O", "O", "O", "Mg", "Mg", "Mg", "Mg", "Mg", "Mg", "Ag", "Ag", "Ag", "Ag", "Ag", "Ag", "Mg", "Mg", "Mg", "Mg", "Mg", "Mg", "Ag", "Ag", "Ag", "Ag", "Ag", "Ag", "Mg", "Mg", "Mg", "Mg", "Mg", "Mg", "Ag", "Ag", "Ag", "Ag", "Ag", "Ag", "Mg", "Mg", "Mg", "Mg", "Mg", "Mg", "Ag", "Ag", "Ag", "Ag", "Ag", "Ag"], "positions_angstrom": [[-8.213, 0.357, 5.663], [-2.648, 0.357, 5.663], [-13.778, 0.357, 5.663], [-11.264, 3.235, 5.663], [-5.7, 3.235, 5.663], [-0.135, 3.235, 5.663], [-7.806, 2.582, 5.5], [-2.242, 2.582, 5.5], [-13.371, 2.582, 5.5], [-6.106, 5.46, 5.5], [-0.542, 5.46, 5.5], [-11.671, 5.46, 5.5], [-9.388, 4.65, 7.01], [-3.823, 4.65, 7.01], [-14.953, 4.65, 7.01], [-10.09, 1.773, 7.01], [-4.525, 1.773, 7.01], [-15.654, 1.773, 7.01], [-8.366, 2.894, 7.43], [-2.801, 2.894, 7.43], [-13.931, 2.894, 7.43], [-11.111, 0.017, 7.43], [-5.546, 0.017, 7.43], [-16.676, 0.017, 7.43], [-7.308, 1.076, 7.862], [-1.744, 1.076, 7.862], [-12.873, 1.076, 7.862], [-6.604, 3.954, 7.862], [-1.04, 3.954, 7.862], [-12.169, 3.954, 7.862], [-8.279, 5.451, 9.476], [-2.714, 5.451, 9.476], [-13.844, 5.451, 9.476], [-5.633, 2.574, 9.476], [-0.068, 2.574, 9.476], [-11.198, 2.574, 9.476], [-8.947, 3.121, 9.471], [-3.382, 3.121, 9.471], [-14.512, 3.121, 9.471], [-10.53, 0.243, 9.471], [-4.966, 0.243, 9.471], [-16.095, 0.243, 9.471], [-6.661, 4.028, 11.0], [-1.097, 4.028, 11.0], [-12.226, 4.028, 11.0], [-7.251, 1.15, 11.0], [-1.686, 1.15, 11.0], [-12.815, 1.15, 11.0], [-11.126, 5.753, 11.458], [-5.561, 5.753, 11.458], [-16.691, 5.753, 11.458], [-8.351, 2.876, 11.458], [-2.786, 2.876, 11.458], [-13.915, 2.876, 11.458], [-10.034, 1.729, 11.929], [-4.469, 1.729, 11.929], [-15.599, 1.729, 11.929], [-9.443, 4.607, 11.929], [-3.878, 4.607, 11.929], [-15.007, 4.607, 11.929], [-8.432, 0.295, 13.46], [-2.843, 0.294, 13.465], [-14.008, 0.307, 13.472], [-11.078, 3.181, 13.456], [-5.472, 3.174, 13.456], [-16.6, 3.178, 13.48], [-7.724, 2.631, 13.453], [-2.177, 2.636, 13.482], [-13.323, 2.636, 13.478], [-6.17, 5.511, 13.46], [-0.599, 5.511, 13.48], [-11.747, 5.52, 13.468], [-9.451, 4.607, 15.017], [-3.888, 4.586, 14.986], [-15.029, 4.587, 14.993], [-10.027, 1.715, 14.95], [-4.471, 1.734, 15.021], [-15.585, 1.714, 15.039], [-8.362, 2.871, 15.412], [-2.757, 2.884, 15.464], [-13.91, 2.899, 15.481], [-11.152, 0.017, 15.449], [-5.562, -0.002, 15.422], [0.003, 0.001, 15.487], [-7.231, 1.156, 15.892], [-1.69, 1.151, 15.938], [-12.818, 1.156, 15.956], [-6.689, 4.049, 15.9], [-1.113, 4.026, 15.962], [-12.206, 4.026, 15.905], [-8.269, 5.441, 17.448], [-2.625, 5.499, 17.52], [-13.815, 5.518, 17.593], [-5.698, 2.577, 17.359], [-0.051, 2.608, 17.614], [-11.25, 2.616, 17.501], [-8.947, 3.022, 17.433], [-3.457, 3.116, 17.509], [-14.468, 3.151, 17.505], [-10.495, 0.294, 17.456], [-4.899, 0.235, 17.453], [-16.127, 0.134, 17.506], [-6.686, 4.092, 18.898], [-1.244, 4.16, 18.948], [-12.309, 4.194, 18.931], [-7.095, 1.263, 18.823], [-1.583, 1.306, 19.013], [-12.626, 1.3, 18.976], [-11.01, 5.692, 19.401], [-5.57, 5.722, 19.323], [-16.679, 5.721, 19.504], [-8.343, 2.828, 19.357], [-2.867, 2.887, 19.42], [-13.894, 2.819, 19.47], [-9.906, 1.713, 20.016], [-4.295, 1.537, 20.056], [-15.538, 1.686, 19.664], [-9.344, 4.619, 19.599], [-3.921, 4.625, 20.001], [-15.072, 4.535, 20.02], [-1.135, 2.237, 22.321], [-15.117, 4.356, 22.026], [-3.565, 0.236, 21.485], [-9.773, 1.889, 22.004], [-6.876, 4.09, 22.274], [-12.446, 0.311, 22.403], [-3.975, 3.117, 22.418], [-1.108, 5.116, 22.399], [-6.791, 1.219, 22.245], [-12.473, 3.186, 22.329], [-9.786, 4.769, 22.258], [-15.057, 1.492, 22.318], [-2.591, 4.076, 24.547], [0.153, 0.425, 24.543], [-5.511, 2.29, 24.538], [-11.053, 4.192, 24.56], [-8.206, 0.201, 24.455], [-13.755, 2.227, 24.575], [-2.78, 1.141, 24.337], [0.25, 3.31, 24.452], [-5.228, 5.224, 24.184], [-10.954, 1.356, 24.519], [-8.386, 3.059, 24.375], [-13.86, 5.087, 24.526], [-1.263, 2.233, 26.761], [-15.174, 4.152, 26.761], [-4.045, 0.315, 26.761], [-9.61, 2.233, 26.761], [-6.827, 4.152, 26.761], [-12.392, 0.315, 26.761], [-4.045, 3.192, 26.761], [-1.263, 5.111, 26.761], [-6.827, 1.274, 26.761], [-12.392, 3.192, 26.761], [-9.61, 5.111, 26.761], [-15.175, 1.274, 26.761], [-2.654, 4.152, 29.086], [0.128, 0.315, 29.086], [-5.436, 2.233, 29.086], [-11.001, 4.152, 29.086], [-8.219, 0.315, 29.086], [-13.783, 2.233, 29.086], [-2.654, 1.274, 29.086], [0.128, 3.192, 29.086], [-5.436, 5.111, 29.086], [-11.001, 1.274, 29.086], [-8.219, 3.192, 29.086], [-13.783, 5.111, 29.086]]}, "notes_on_the_results": {"warnings": ["The ceramic's top, from which the height is taken, is at its highest O, and 0.22 Å above the bare face's. Of the atoms in its outer 1 Å, 4 of 12 O have risen by 0.18 to 0.22 Å, 1 of 6 Zr has risen by 0.14 Å and 4 of 12 O have sunk by 0.12 to 0.22 Å. The rest have kept their heights within 0.1 Å."]}, "run_times": ["search of a film's placings with PET-MAD (168 atoms): 231 s on 16 vCPUs (Intel Xeon).", "r²SCAN+rVV10 relaxation of a slab, 5 runs (48 to 168 atoms): 29 to 1,822 s each on 16 vCPUs (AMD EPYC, Intel Xeon).", "r²SCAN+rVV10 levels of a slab (168 atoms): 412 s on 16 vCPUs (Intel Xeon)."]}